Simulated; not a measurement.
{"formula": "Cs2SrSnCl6", "space_group": "Fm-3m", "property": "spin–orbit splittings at the band edges", "method": {"name": "r²SCAN with spin–orbit coupling", "program": "dft", "known_error": "In our tests on 11 semiconductors with no atom heavier than tellurium, r²SCAN's split-off energies were typically 5% under the measured ones (in Carrier and Wei, arXiv:cond-mat/0403409), while its gaps are usually too narrow, and its spin splittings have had only one test against measurement (Sakano et al., arXiv:1205.3005)."}, "notes": ["The bands, and so the gap, were made self-consistent with spin–orbit coupling, with no atom moved.", "The crystal has an inversion, which with time reversal keeps every level twofold, so no band's spins are split.", "The remaining notes are on the crystal's structure and ground state.", "The gap of a halide in r²SCAN+rVV10 is typically 25 to 35% too narrow, by our tests.", "With spin–orbit coupling a gap in r²SCAN+rVV10 is usually too narrow, so it needn't be nearer the real one than the gap without."], "caution": "Some of these results are doubtful; see the notes after them.", "values": {"r²SCAN_gap_without_the_coupling_eV": 3.88, "r²SCAN_gap_with_the_coupling_eV": 3.77, "valence_top_at": "L", "conduction_bottom_at": "L", "valence_spin_splitting_meV": 0, "valence_spin_splitting_coefficient_α_eV_Å": 0, "conduction_spin_splitting_meV": 0, "conduction_spin_splitting_coefficient_α_eV_Å": 0}, "structure": {"cell": {"a": 11.181}, "sites": [["Cs", "8c", 0.25, 0.25, 0.25], ["Sr", "4a", 0, 0, 0], ["Sn", "4b", 0.5, 0.5, 0.5], ["Cl", "24e", 0.2514, 0, 0]], "relaxed_in": "r²SCAN+rVV10", "starting_structure": "a calculated one from the Alexandria database"}, "ground_state": {"method": "r²SCAN+rVV10", "program": "dft", "energy_above_hull_meV_per_atom": 49, "magnetic_order": "none"}, "notes_on_the_results": {"notes": ["Without the coupling, the conduction edge at L has three levels within 417 meV. With it, the second pair of levels there lies 459 meV higher than the first, and the third 647 meV higher. The closest fit to one threefold level has a split-off energy of 398 meV. That doesn't count as a value, since levels so far apart may be unrelated, and fit by chance.", "Without the coupling, the valence edge isn't a threefold level that lies clear of the other bands, so it gets no split-off energy."]}, "run_times": {"this_property": ["r²SCAN single point, 2 runs (10 atoms): 10 s (3×3×3 k-mesh) and 14 s (5×5×5 k-mesh) on 4 vCPUs (Intel Xeon).", "r²SCAN single point with band energies, 2 runs (10 atoms, 3×3×3 k-mesh): 13 s (bands at 3 k-points) and 17 s (bands at 21 k-points) on 4 vCPUs (Intel Xeon).", "r²SCAN+SOC single point with band energies (10 atoms, 3×3×3 k-mesh, with a search for the band edges over many further k-points): 8 s on 16 vCPUs (Intel Xeon).", "Together these used 5.7 vCPU-minutes."]}}